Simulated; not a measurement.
{"subject": "A step of wet etching: the Ti–O bond of Ti(OH)₃–OTi(OH)₃, attacked in water by H₃O⁺ (hydrolysis), with 1 further water molecule", "context": "The cluster is a free molecule that stands for one site of TiO₂, with no lattice to hold it. A metal starts with at most four neighbours here, fewer than it has in many solids, and so may react far more easily than its film. Its levels include its uptake of water, which is taken to be fast, so they aren't like for like with a nonmetal's. It can take up only the case's own few waters, which it shares with any second metal, so it may still have too few. The etchant is met in acid baths. Clusters and etchants are crossed systematically, so this needn't be a workable etch, and one step's rate isn't a film's etch rate.", "cluster_smiles": "[OH][Ti]([OH])([OH])[O:2][Ti:1]([OH])([OH])[OH]", "etchant_smiles": "[OH3+:3]", "numbered_atoms": "1 is the centre, 2 leaves it, and 3 or an atom like it attacks. Protons on N, O, S and halogens are free to move, so the names are of the starting forms.", "total_charge": 1, "method": {"search": "A learned potential (OrbMol-v2), with a correction for the solvent that we fitted to DFT, searched at random for the complexes, intermediates and saddles, with protons passing directly or by way of the other molecules. It kept only paths on which the named etchant breaks the named bond, though a water may bind the centre too, and which leave the cluster's other bonds whole. So an attack by another of the molecules, on another bond or on a capping group may be faster. It also left out structures with a further bridge to a metal, which can be much lower. Most of that search ran on a quicker network that we taught to copy the potential, which then refined the lowest. A second search tried more of the waters on each metal, and other ways of sharing them and their protons, at the minima and saddles of the likelier paths, and a third did so again at those that then seemed to decide the barrier. DFT converged those that seemed clearly lower, and ωB97M-V chose among them. B3LYP-D4 binds each of a metal's ligands about 10 kJ/mol more weakly than ωB97M-V. That, and its liking for H₃O⁺, were then allowed for in choosing those forms, the paths and the side wells. All structures are closed shells, so no path by way of radicals, or of the solid's own electrons and holes, was searched.", "structures_and_vibrations": "B3LYP-D4 in PySCF, in a C-PCM continuum of water with SMD's radii (but at least 2 Å for metals), then converged the lowest candidates, followed each saddle downhill to both its ends by relaxations in short steps, and gave the vibrations, by differences of its forces. Its basis is def2-SVP on H to F, and def2-TZVP on heavier atoms without the main groups' f functions, with diffuse functions on N, chalcogens and halogens. Every structure, vibration and energy here is from DFT or beyond. ", "energies": "Final energies are single points by PySCF, in the def2-TZVPD basis with density fitting, in SMD's continuum of water at 25 °C, with SMD18's radii for Br and I and at least 2 Å for each metal. Elements past Kr have def2's scalar-relativistic core potentials, and there is no other relativity, no spin–orbit coupling and no counterpoise correction. The second continuum is C-PCM, with 1.2 times the van der Waals radii (1.32 Å for H, and at least 2.4 Å for metals) and no surface tensions. The values in a vacuum are on the same structures. There most ions with two or more negative charges don't bind their last electrons, which only the basis holds in. CCSD(T) is a composite estimate of its basis limit in a vacuum, with ωB97M-V's solvation energy added: Hartree–Fock in quadruple zeta, MP2's correlation extrapolated from triple and quadruple zeta (both by PySCF), and Psi4's DLPNO-CCSD(T) less its local MP2 in triple zeta, with its normal cut-offs, but for a tight one on pairs and looser ones on triples. The bases are jun-cc-pV(n+d)Z for H, B to F and Al to Cl, cc-pwCVnZ for the d block, and aug-cc-pwCVnZ less its highest diffuse shell for the heavier p block, with core potentials from Cu on. The d block's outer cores and the heavier p block's d shells are correlated, and other cores are frozen. On 14 small reactions of ours, the local approximation was 0.014 eV (0.6% of their mean size) from canonical CCSD(T) on average, and at most 0.04 eV (3%), and bound every complex a little too weakly.", "charges_and_bond_orders": "Charges, Wiberg's bond orders (both in intrinsic atomic orbitals) and frontier levels are ωB97M-V's in SMD. Atoms are numbered by their lines in that point's own structure, and angles are in degrees.", "free_energies": "A free energy adds to each method's energy the zero-point and thermal terms of a rigid rotor and harmonic oscillator, with Grimme's free-rotor entropy for soft modes, at 1 mol/L. Each state is the lowest arrangement that was found for it, with no symmetry number or entropy of conformers, so values are for one bond. Changes of conformer and of hydrogen bonds, the moves of protons away from an intermediate's centre or within the reactants' and products' complexes, and a metal's uptake of water are all taken to be fast.", "barriers_and_rates": "The barrier is the largest rise in free energy along the path, from the separate reactants, their complex, or any intermediate that is reached before that rise's top. B3LYP-D4, with estimated thermal terms, judges which minima off the path are so reached. But where such a minimum seemed deep enough to raise the barrier, and its way in lay within about 30 kJ/mol of that top, ωB97M-V at 25 °C settles it for all methods. Every method's barrier is along the path that is lowest by ωB97M-V, which needn't be its own lowest. Rates are Eyring's, with no tunnelling or recrossing. The continuum is that of pure water at 25 °C at every temperature, which is a rough stand-in for a hot or concentrated bath, and its own entropy is counted in the energy. Bringing molecules together costs a gas's entropy here, so a barrier from the separate reactants probably grows too fast with temperature, by roughly 15 kJ/mol in 100 K, and these rates give no reliable activation energy."}, "known_errors": "These calculations missed their check against measurements, in every method. On 31 measured rates of molecules in water, ωB97M-V's barriers are 13 kJ/mol (17%) off on average, which is over a hundredfold in rate. It orders 49 of 53 clearly different pairs of molecules' rates rightly, but its differences are about as far off as the measured ones are large. Against 19 etch rates of Si, Ge and their compounds, each taken as one site's barrier, it's 27 kJ/mol (30%) off, and orders only 16 of 21 clear pairs rightly, so it doesn't predict selectivities. Its 22 activation energies are 30 kJ/mol (51%) too low on average. No molecule tested an oxidation, fluoride's attack on Si, or any bond of Si or Ge but Si–O, and nothing tested HfO₂, ZrO₂, a low-k film or any III–V compound but AlN. For metals, ωB97M-V's barriers are 15 kJ/mol (29%) too low on average for eight exchanges on dissolved Al and Ga. Against nine etch rates of metals' oxides they are 44 (54%) too low, and order only 8 of 14 clear pairs rightly. The continuum alone hydrates a small ion too weakly, so with few waters the separate reactants lie too high, by tens of kJ/mol where there are none, and the levels above them are too low. The barrier can still be much higher, with so little water to carry a proton or hydrate the group that leaves. Water's own path also runs in such a bath, so a barrier above water's doesn't mean that this etchant slows the step. In our own tests, three new searches in place of the one, with an earlier and less thorough way of following them up, moved 102 barriers by 4 kJ/mol (6%) on average, 13 of them by over 10, and by at most 26. Converging and vibrating the structures again in a triple-zeta basis on every atom moved 21 smaller cases' barriers by 1.2 kJ/mol (1.4%) on average, and by at most 4. The forces leave out the grid's response. Adding it, on a finer grid, moved 34 structures' free energies by 0.3 kJ/mol on average (0.4% of a typical barrier), and by at most 3.", "separate_reactants": {"about": "The zero of every level is the cluster alone at 1 mol/L, and the etchant together with its waters at 1 mol/L, each in the continuum. Its metal has taken up no more water there, so the other levels include any that it then binds.", "cluster": {"centre": "Ti6", "centre's_charge": 1.53, "centre's_neighbours": [{"atoms": "Ti6–O5", "group": "O(Ti), which leaves", "length_ang": 1.803, "bond_order": 0.99, "charge": -0.75, "hydrogen_bonds_accepted": 0}, {"atoms": "Ti6–O7", "group": "OH", "length_ang": 1.813, "bond_order": 0.99, "charge": -0.79, "hydrogen_bonds_accepted": 0, "angle_from_the_leaving_atom": 113}, {"atoms": "Ti6–O8", "group": "OH", "length_ang": 1.843, "bond_order": 0.87, "charge": -0.8, "hydrogen_bonds_accepted": 1, "angle_from_the_leaving_atom": 102}, {"atoms": "Ti6–O9", "group": "OH", "length_ang": 1.822, "bond_order": 0.96, "charge": -0.8, "hydrogen_bonds_accepted": 0, "angle_from_the_leaving_atom": 112}], "highest_filled_eV": -11.124, "lowest_empty_eV": 0.459}, "etchant_with_its_waters": {"molecules": "H₃O⁺ + H₂O", "highest_filled_eV": -13.067}}, "mechanism": "hydrolysis, in which the metal's uptake of water isn't counted as a step of its own", "lowest_path_found": [{"point": "the reactants' complex", "molecules": "Ti₂H₁₁O₉⁺", "free_energy_at_25_C_kJ_per_mol": {"ωB97M-V": -29.2, "PBE0-D3(BJ)": -16.5, "r²SCAN-D4": -22.8, "LC-ωPBE-D3(BJ)": -21.8, "ωB97M-V in C-PCM": -40.7}, "energy_without_thermal_terms_by_ωB97M-V_kJ_per_mol": -98.4, "centre": "Ti6", "centre's_charge": 1.49, "centre's_neighbours": [{"atoms": "Ti6–O5", "group": "O(Ti), which leaves", "length_ang": 1.842, "bond_order": 0.9, "charge": -0.72, "hydrogen_bonds_accepted": 0}, {"atoms": "Ti6–O7", "group": "OH", "length_ang": 1.812, "bond_order": 1.05, "charge": -0.74, "hydrogen_bonds_accepted": 0, "angle_from_the_leaving_atom": 101}, {"atoms": "Ti6–O8", "group": "OH", "length_ang": 1.815, "bond_order": 1.04, "charge": -0.74, "hydrogen_bonds_accepted": 0, "angle_from_the_leaving_atom": 104}, {"atoms": "Ti6–O9", "group": "OH₂", "length_ang": 2.201, "bond_order": 0.28, "charge": -0.72, "hydrogen_bonds_accepted": 0, "angle_from_the_leaving_atom": 85}, {"atoms": "Ti6–O10", "group": "OH₂", "length_ang": 2.169, "bond_order": 0.3, "charge": -0.7, "hydrogen_bonds_accepted": 0, "angle_from_the_leaving_atom": 160}, {"atoms": "Ti6–O11", "group": "OH₂", "length_ang": 2.205, "bond_order": 0.27, "charge": -0.72, "hydrogen_bonds_accepted": 0, "angle_from_the_leaving_atom": 89}]}, {"point": "saddle 1", "what": "Between the two ends of its descents, Ti6–O5 breaks.", "unstable_mode_per_cm": "89i", "that_mode_mostly_changes": ["O5–Ti6"], "free_energy_at_25_C_kJ_per_mol": {"ωB97M-V": 22.5, "PBE0-D3(BJ)": 34.5, "r²SCAN-D4": 35.4, "LC-ωPBE-D3(BJ)": 22.8, "ωB97M-V in C-PCM": 22.9}, "energy_without_thermal_terms_by_ωB97M-V_kJ_per_mol": -55.3, "centre": "Ti6", "centre's_charge": 1.43, "centre's_neighbours": [{"atoms": "Ti6–O5", "group": "OH(Ti), which leaves", "length_ang": 2.884, "bond_order": 0.06, "charge": -0.8, "hydrogen_bonds_accepted": 1}, {"atoms": "Ti6–O7", "group": "OH₂", "length_ang": 2.126, "bond_order": 0.33, "charge": -0.69, "hydrogen_bonds_accepted": 0, "angle_from_the_leaving_atom": 75}, {"atoms": "Ti6–O8", "group": "OH₂", "length_ang": 2.084, "bond_order": 0.39, "charge": -0.7, "hydrogen_bonds_accepted": 0, "angle_from_the_leaving_atom": 83}, {"atoms": "Ti6–O9", "group": "OH₂", "length_ang": 2.128, "bond_order": 0.32, "charge": -0.7, "hydrogen_bonds_accepted": 0, "angle_from_the_leaving_atom": 62}, {"atoms": "Ti6–O10", "group": "O", "length_ang": 1.629, "bond_order": 2.01, "charge": -0.63, "hydrogen_bonds_accepted": 0, "angle_from_the_leaving_atom": 169}, {"atoms": "Ti6–O11", "group": "OH", "length_ang": 1.875, "bond_order": 0.82, "charge": -0.8, "hydrogen_bonds_accepted": 1, "angle_from_the_leaving_atom": 83}]}, {"point": "the products' complex", "molecules": "TiH₇O₅⁺ + TiH₄O₄", "free_energy_at_25_C_kJ_per_mol": {"ωB97M-V": 14.0, "PBE0-D3(BJ)": 20.6, "r²SCAN-D4": 25.2, "LC-ωPBE-D3(BJ)": 11.8, "ωB97M-V in C-PCM": 27.5}, "energy_without_thermal_terms_by_ωB97M-V_kJ_per_mol": -58.4, "centre": "Ti6", "centre's_charge": 1.45, "centre's_neighbours": [{"atoms": "Ti6–O5", "group": "OH(Ti), which leaves", "length_ang": 3.845, "bond_order": 0, "charge": -0.78, "hydrogen_bonds_accepted": 1}, {"atoms": "Ti6–O7", "group": "OH₂", "length_ang": 2.081, "bond_order": 0.39, "charge": -0.7, "hydrogen_bonds_accepted": 0}, {"atoms": "Ti6–O8", "group": "O", "length_ang": 1.632, "bond_order": 1.99, "charge": -0.64, "hydrogen_bonds_accepted": 0}, {"atoms": "Ti6–O9", "group": "OH", "length_ang": 1.863, "bond_order": 0.84, "charge": -0.8, "hydrogen_bonds_accepted": 1}, {"atoms": "Ti6–O10", "group": "OH₂", "length_ang": 2.126, "bond_order": 0.33, "charge": -0.69, "hydrogen_bonds_accepted": 0}, {"atoms": "Ti6–O11", "group": "OH₂", "length_ang": 2.093, "bond_order": 0.36, "charge": -0.72, "hydrogen_bonds_accepted": 0}], "imaginary_modes_counted_as_real_per_cm": ["32i"]}], "barrier": {"at_25_C_kJ_per_mol": {"ωB97M-V": 51.7, "PBE0-D3(BJ)": 51.0, "r²SCAN-D4": 58.2, "LC-ωPBE-D3(BJ)": 44.6, "ωB97M-V in C-PCM": 68.2}, "range_over_the_methods_kJ_per_mol": 23.6, "that_range_as_percent_of_ωB97M-V's_barrier": 46, "by_ωB97M-V_it_runs": "from the reactants' complex to saddle 1", "its_parts_by_ωB97M-V_kJ_per_mol": {"energy_in_a_vacuum": 50.2, "the_continuum": -7.1, "zero_point_energy": 4.4, "thermal_enthalpy": -4.8, "minus_T_times_entropy": 9.0}, "the_same_rise_by_the_structures'_B3LYP-D4_kJ_per_mol": 42.7}, "rates": [{"celsius": 25, "barrier_by_ωB97M-V_kJ_per_mol": 51.7, "log10_of_the_rate_per_second_with_1_mol_per_L_of_etchant": {"ωB97M-V": 3.7, "PBE0-D3(BJ)": 3.9, "r²SCAN-D4": 2.6, "LC-ωPBE-D3(BJ)": 5.0, "ωB97M-V in C-PCM": 0.8}}, {"celsius": 80, "barrier_by_ωB97M-V_kJ_per_mol": 53.3, "log10_of_the_rate_per_second_with_1_mol_per_L_of_etchant": {"ωB97M-V": 5.0, "PBE0-D3(BJ)": 5.1, "r²SCAN-D4": 4.0, "LC-ωPBE-D3(BJ)": 6.0, "ωB97M-V in C-PCM": 2.6}}, {"celsius": 160, "barrier_by_ωB97M-V_kJ_per_mol": 55.9, "log10_of_the_rate_per_second_with_1_mol_per_L_of_etchant": {"ωB97M-V": 6.2, "PBE0-D3(BJ)": 5.7, "r²SCAN-D4": 5.4, "LC-ωPBE-D3(BJ)": 7.1, "ωB97M-V in C-PCM": 4.4}}], "net_reaction": {"about": "That bond's reaction with the neutral reagent, between separate molecules in the continuum with no explicit water, each at 1 mol/L but for water, which is pure. Against eight measured equilibria, ωB97M-V's net reactions are 28 kJ/mol (109%) too favourable for the four in which HF replaces a borate's OH, and 6 (47%) off on average for the rest.", "smiles": "O + [OH][Ti]([OH])([OH])[O][Ti]([OH])([OH])[OH] >> [OH][Ti]([OH])([OH])[OH] + [OH][Ti]([OH])([OH])[OH]", "free_energy_at_25_C_kJ_per_mol": {"ωB97M-V": 10.6, "PBE0-D3(BJ)": 14.3, "r²SCAN-D4": 14.1, "LC-ωPBE-D3(BJ)": 12.0, "CCSD(T)": 25.3, "ωB97M-V in C-PCM": 9.7}, "energy_without_thermal_terms_by_ωB97M-V_kJ_per_mol": 41.7}, "starts_in_the_search": 10599, "series": ["M(OH)₃–OM(OH)₃, in which what changes is the element M", "Ti(OH)₃–OTi(OH)₃ with each etchant"], "structures_ang": {"the separate cluster": ["O -1.790 0.089 1.139", "Ti -1.067 1.429 0.166", "O -0.587 2.858 1.194", "O -2.197 2.038 -1.131", "O 0.405 0.627 -0.563", "Ti 1.207 -0.985 -0.468", "O 2.856 -0.917 0.282", "O 0.030 -1.947 0.574", "O 1.415 -1.752 -2.107", "H -1.312 -0.775 1.121", "H -0.229 2.789 2.094", "H -2.827 1.477 -1.610", "H 3.134 -0.312 0.989", "H 0.258 -2.747 1.076", "H 0.703 -1.872 -2.757"], "the reactants' complex": ["O -0.437 2.155 -3.219", "Ti 0.281 1.374 -1.765", "O 0.986 2.538 -0.521", "O 1.633 0.170 -2.114", "O -0.904 0.412 -0.821", "Ti -0.916 -0.695 0.650", "O -1.689 -2.183 -0.039", "O -2.309 -0.086 1.640", "O 0.390 0.823 1.564", "O -0.213 -1.756 2.406", "O 1.048 -1.471 0.018", "H -1.349 2.140 -3.553", "H 0.765 3.482 -0.467", "H 1.830 -0.199 -2.990", "H -1.395 -2.668 -0.827", "H -2.283 0.684 2.231", "H 0.686 1.555 0.969", "H 0.738 -1.934 2.494", "H 1.178 0.516 2.038", "H -0.507 -1.408 3.264", "H 1.396 -1.025 -0.796", "H 1.072 -2.424 -0.161"], "saddle 1": ["O 0.523 1.263 2.170", "Ti -1.078 1.335 1.373", "O -0.910 2.434 -0.105", "O -2.421 1.773 2.499", "O -1.284 -0.328 0.591", "Ti 1.089 -0.861 -0.961", "O 0.603 -2.717 -0.045", "O 0.730 1.064 -1.675", "O -0.802 -1.283 -1.842", "O 2.224 -1.298 -2.044", "O 1.966 -0.349 0.614", "H 1.190 0.682 1.696", "H -1.645 2.947 -0.481", "H -2.362 1.922 3.457", "H 1.275 -3.109 0.537", "H 1.505 1.591 -1.929", "H 0.272 -3.436 -0.610", "H 0.110 1.666 -1.167", "H -1.444 -0.927 -1.185", "H -1.011 -0.884 -2.703", "H 2.934 -0.372 0.674", "H -1.463 -1.112 1.137"], "the products' complex": ["O 1.299 0.591 -1.642", "Ti -0.346 0.075 -2.109", "O -0.666 -1.584 -1.337", "O -0.548 0.049 -3.896", "O -1.550 1.219 -1.295", "Ti 0.405 0.129 1.832", "O -1.214 1.329 1.313", "O 0.446 0.393 3.442", "O 1.666 1.176 0.945", "O 1.721 -1.517 1.552", "O -0.900 -1.406 1.263", "H 1.556 0.887 -0.723", "H -1.063 -2.327 -1.820", "H 0.114 0.283 -4.568", "H -1.207 2.241 1.646", "H -0.882 -1.576 0.268", "H -1.408 1.370 0.326", "H 2.670 -1.361 1.697", "H 2.283 1.794 1.366", "H 1.508 -2.364 1.978", "H -1.832 -1.312 1.519", "H -2.050 1.911 -1.757"]}, "run_times": ["search by a learned potential (OrbMol-v2) plus a model of solvation, 5 runs (7 to 22 atoms): 55 to 1,334 s each on 16 vCPUs (AMD EPYC, Intel Xeon).", "convergence of saddles, with the descents to their ends, by B3LYP-D4 in C-PCM water, in PySCF, 2 runs (22 atoms): 739 to 743 s each on 8 vCPUs (AMD EPYC).", "relaxation of the lowest candidates by B3LYP-D4 in C-PCM water, in PySCF, 4 runs (15 to 22 atoms): 377 to 545 s each on 8 vCPUs (AMD EPYC, Intel Xeon).", "vibrations by B3LYP-D4 in C-PCM water, in PySCF, 6 runs (15 to 22 atoms): 313 to 1,016 s each on 16 vCPUs (AMD EPYC, Intel Xeon).", "def2-TZVPD single points in PySCF, in four functionals in SMD water, and in ωB97M-V also in C-PCM and a vacuum, 9 runs (3 to 22 atoms): 18 to 1,552 s each on 4 vCPUs (AMD EPYC, Intel Xeon).", "search by a learned potential (OrbMol-v2) plus a model of solvation, 3 runs (3 to 9 atoms): 10 to 205 s each on 4 vCPUs (AMD EPYC, Intel Xeon).", "relaxation of the lowest candidates by B3LYP-D4 in C-PCM water, in PySCF, 3 runs (3 to 9 atoms): 15 to 163 s each on 4 vCPUs (AMD EPYC).", "vibrations by B3LYP-D4 in C-PCM water, in PySCF, 3 runs (3 to 9 atoms): 7 to 149 s each on 4 vCPUs (AMD EPYC)."]}